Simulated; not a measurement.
{"formula": "Ba2Ni2Ga", "space_group": "R-3m", "property": "magnetic moments under pressure", "method": {"name": "r²SCAN+rVV10, from cells of slightly less and more volume with the shape and atoms relaxed, at 0 K", "program": "dft", "known_error": "In our tests of r²SCAN on three strongly magnetic metals, the net moment's fall with pressure was within 12% of the measured one in two of them, but three times too small in YFe₂, and in 29 crystals whose d ln m/d ln V was 1 or more, another meta-GGA found no magnetic order in half, and typically differed by a factor of two in the rest."}, "notes": ["Its molecules, chains or layers are only weakly bound to one another, so the modulus, and any slope per GPa, is rough.", "The remaining notes are on the crystal's structure and ground state.", "r²SCAN+rVV10 can give a metal moments that are too large, or that the real one lacks, and can choose the wrong order."], "caution": "The crystal's structure or ground state is in some doubt; see the notes after the results.", "structure": {"cell": {"a": 4.195, "c": 27.551}, "sites": [["Ba", "6c", 0, 0, 0.4268], ["Ni", "6c", 0, 0, 0.32], ["Ga", "3a", 0, 0, 0]], "relaxed_in": "r²SCAN+rVV10", "starting_structure": "a calculated one from the Alexandria database"}, "values": {"log_moment_slope_with_log_volume": -2.19, "hydrostatic_bulk_modulus_GPa": 24.9}, "ground_state": {"method": "r²SCAN+rVV10", "program": "dft", "energy_above_hull_meV_per_atom": 0, "magnetic_order": "ferromagnetic", "kind_of_order_is_decided_in_this_method": false}, "notes_on_the_results": {"notes": ["With 2% less and more volume (steps of 0.02 in ln V), and the shape and atoms relaxed, in the same magnetic order, the pressure changes by +0.51 and −0.49 GPa, which is a bulk modulus of 24.9 GPa. Each 1% of volume changes a by 0.20% and c by 0.61%.", "The integral of the spin density's size, which is 0.20 μB per atom, changes by +5.20% when squeezed and by −3.56% when stretched, so d ln m/d ln V is −2.19. The net moment changes by +0.063 and −0.045 μB per formula unit.", "The remaining notes are on the crystal's structure and ground state.", "The magnetic order is undecided, since a rougher run with opposed spins, which are slight within the atomic spheres, ended near or below parallel spins and wasn't followed up."]}, "run_times": {"this_property": ["r²SCAN+rVV10 relaxation in a fixed cell, 5 runs (5 atoms, 722 k-points, spin-polarised): from 14 s (1 step) to 22 s (3 steps) on 16 vCPUs (AMD EPYC), summing to 89 s."]}}